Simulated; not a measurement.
{"formula": "Sc6Pd2S", "space_group": "P2_1/c", "property": "electric field gradients and quadrupole couplings", "method": {"name": "r²SCAN", "program": "dft", "known_error": "In our tests on 74 crystals, none a known magnet or with a U, 83 quadrupole couplings lay typically 10% from the measured ones, but small ones can be far off, and in four salts with nearly degenerate d orbitals Fe's Mössbauer splittings were mostly 1.6 to 3 times too large."}, "notes": ["The gradients are for atoms at rest. Vzz is the tensor's principal value of largest size. A coupling is the size of eQVzz/h, for the isotope's tabulated quadrupole moment Q (Stone, IAEA, INDC(NDS)-0833, 2021). A site's number counts its element's sites in the structure's order.", "The gradients are those of the magnetic state, whose order, uneven filling of the orbitals or slight distortion can give a site a gradient or an asymmetry that the structure's symmetry forbids. Where it makes a site's atoms differ, the largest is given. An NQR line leaves out the hyperfine field of that order, which would split it."], "caution": "Some of these results are doubtful; see the notes after them.", "structure": {"cell": {"a": 6.065, "b": 6.727, "c": 10.994, "beta": 121.92}, "sites": [["Sc", "4e", 0.1201, 0.0371, 0.2571], ["Sc", "4e", 0.2416, 0.6706, 0.061], ["Sc", "4e", 0.4029, 0.19, 0.0646], ["Pd", "4e", 0.3095, 0.1052, 0.7558], ["S", "2a", 0, 0, 0]], "relaxed_in": "r²SCAN", "starting_structure": "a calculated one from the Alexandria database"}, "values": {"sites": {"Sc1": {"Vzz_1e21_V_per_m2": 2.2, "asymmetry": 0.32, "Vzz_axis": "at 84° to its shortest bond (to S)", "isotope": "45Sc", "quadrupole_coupling_size_MHz": 11.7, "highest_NQR_line_MHz": 2.49}, "Sc2": {"Vzz_1e21_V_per_m2": 2.12, "asymmetry": 0.32, "Vzz_axis": "at 76° to its shortest bond (to S)", "isotope": "45Sc", "quadrupole_coupling_size_MHz": 11.3, "highest_NQR_line_MHz": 2.4}, "Sc3": {"Vzz_1e21_V_per_m2": 0.85, "asymmetry": 0.35, "Vzz_axis": "at 74° to its shortest bond (to S)", "isotope": "45Sc", "quadrupole_coupling_size_MHz": 4.51, "highest_NQR_line_MHz": 0.953}, "Pd": {"Vzz_1e21_V_per_m2": null}, "S": {"Vzz_1e21_V_per_m2": -0.8, "asymmetry": 0.29, "isotope": "33S", "quadrupole_coupling_size_MHz": 1.34, "highest_NQR_line_MHz": 0.68}}}, "ground_state": {"method": "r²SCAN", "program": "dft", "energy_above_hull_meV_per_atom": 77, "magnetic_order": "ferromagnetic", "kind_of_order_is_decided_in_this_method": false}, "notes_on_the_results": {"notes": ["In 10²¹ V/m², Vzz comes out as +11.4 (asymmetry 0.77) at Pd. That isn't given as a value, since it's what is left of large parts that cancel, on which our codes have disagreed.", "At S, a coarser mesh of k-points may change the gradient by up to a quarter, or by 0.04 × 10²¹ V/m² where it is small.", "The remaining notes are on the crystal's structure and ground state.", "The magnetic order is undecided, since the lowest states are too close to rank with confidence. DFT often gives a metal weak moments that the real one lacks, so this one's may not be real."]}, "run_times": {"this_property": ["r²SCAN single point with electric field gradients, 2 runs (18 atoms, spin-polarised): 2.3 min (252 k-points) and 3.0 min (490 k-points) on 16 vCPUs (Intel Xeon)."]}}